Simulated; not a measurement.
{"formula": "KSb2O4(PO4)", "space_group": "C2/c", "property": "orbital make-up of the electronic states", "method": {"name": "r²SCAN, with Löwdin's projections of the states", "program": "our DFT code", "known_error": "In our tests on 61 crystals, our DFT code and VASP agreed within 0.05 eV on a centre and 1 point on a share nine times in ten, but another choice of orbitals often changes a share by 10 to 60% of itself, and typically moves a centre by 0.1 eV, or by 0.3 for an early metal's d and 0.7 for a metal's p."}, "notes": ["Our DFT code projects the states on free atoms' orbitals, made orthogonal by Löwdin's method, and our own script averages over energy, so counts and shares are approximate.", "A shell's centre is the mean energy of the middle 80% of its filled states, over all its element's atoms, and its marks are the means around their 10% and 90% points. Its count includes its share of the bonds, so a formally empty shell has one too.", "What a shell has below the lowest energy that is counted, as in the 2s bands of N, O and F, is left out, so its count can be short.", "Energies are from the valence-band top, and states are counted down to −12 eV, or −17 for K 3p and Sb 5s. A shell may have gaps between its marks, so its centre is a mean and needn't be a level. Weight in a distant band can pull a mark far out, and the centre too.", "The shares of the highest filled and the lowest empty state are means over any states that are degenerate with them. Those within 0.3 eV can differ, since a flatter band nearby can outweigh that state.", "The rest of the states lies in shells that aren't named, such as most elements' outer s, or in no orbital, as between the atoms. Most metals' empty p shells aren't projected on, so their neighbours' counts and shares take in part of that weight.", "These states are calculated without spin–orbit coupling, which would split Sb 5p.", "The remaining notes are on the crystal's structure and ground state.", "The gap in r²SCAN is typically 20 to 30% too narrow, by our tests."], "structure": {"cell": {"a": 12.34, "b": 7.111, "c": 15.079, "beta": 95.82}, "sites": [["K", "8f", 0.0283, 0.1207, 0.3844], ["Sb", "8f", 0.1768, 0.3687, 0.937], ["Sb", "8f", 0.2483, 0.3728, 0.2533], ["P", "8f", 0.1011, 0.3872, 0.6061], ["O", "8f", 0.0149, 0.3672, 0.9381], ["O", "8f", 0.1111, 0.4495, 0.1736], ["O", "8f", 0.1278, 0.199, 0.6538], ["O", "8f", 0.1617, 0.1806, 0.8421], ["O", "8f", 0.166, 0.4222, 0.3548], ["O", "8f", 0.1667, 0.1668, 0.0284], ["O", "8f", 0.1757, 0.4212, 0.5322], ["O", "8f", 0.1843, 0.1218, 0.2473]], "relaxed_in": "r²SCAN", "starting_structure": "a calculated one from the Materials Project"}, "values": {"filled_shells": {"K 3p": {"electrons_per_atom": 6.0, "centre_eV": -10.88, "lower_mark_eV": -11.0, "upper_mark_eV": -10.8}, "Sb 5s": {"electrons_per_atom": 0.7, "centre_eV": -8.22, "lower_mark_eV": -10.1, "upper_mark_eV": -4.6}, "Sb 5p": {"electrons_per_atom": 1.1, "centre_eV": -4.9, "lower_mark_eV": -7.9, "upper_mark_eV": -2.3}, "P 3p": {"electrons_per_atom": 1.1, "centre_eV": -5.5, "lower_mark_eV": -7.9, "upper_mark_eV": -2.9}, "O 2p": {"electrons_per_atom": 5.1, "centre_eV": -2.48, "lower_mark_eV": -6.7, "upper_mark_eV": -0.5}}, "shares_within_0.3_eV_of_the_valence_band_top_percent": {"O 2p": 98, "the rest": 2}, "shares_within_0.3_eV_of_the_conduction_band_bottom_percent": {"Sb 5s": 38, "O 2p": 27, "Sb 5p": 1, "the rest": 33}, "shares_of_the_highest_filled_state_percent": {"O 2p": 98, "the rest": 1}, "shares_of_the_lowest_empty_state_percent": {"Sb 5s": 37, "O 2p": 25, "the rest": 37}}, "ground_state": {"method": "r²SCAN", "program": "our DFT code", "energy_above_hull_meV_per_atom": 0, "magnetic_order": "none"}, "notes_on_the_results": {"notes": ["The highest energy at which K 3p holds most of the states is −10.78 eV, and the next band begins 0.35 eV above that.", "The remaining notes are on the crystal's structure and ground state.", "The crystal's relaxation began in space group Cc with 48 atoms in the primitive cell, and ended within 0.03 Å of the higher symmetry of space group C2/c."]}, "run_times": {"this_property": ["Our DFT code, r²SCAN single point with density of states (48 atoms, 48 k-points, 324-point k-mesh for the density of states): 4.5 min on 16 vCPUs (Intel Xeon)."]}}